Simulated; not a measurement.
{"formula": "Ti2MnCo", "space_group": "Fm-3m", "property": "plasma frequency and Fermi velocity", "method": {"name": "r²SCAN", "program": "The DFT code and BoltzTraP2 26.3.1", "known_error": "In our tests on 28 metals, its plasma frequencies missed the measured ones by 13% in the median and were mostly too high, most of all in the magnets Fe and FeSn, at 1.7 and 2.6 times the measured."}, "notes": ["BoltzTraP2 interpolated the bands from 1224 irreducible k-points. The sums over the Fermi surface are at 300 K, without spin–orbit coupling. The plasma frequency is Drude's, unscreened. All electrons are taken to have one mean free path λ, which isn't calculated. Correlations that make electrons heavier are left out.", "These are the figures of the magnetic order that is given, and can change much with that order.", "The remaining notes are on the crystal's structure and ground state.", "r²SCAN puts the magnetic metals Cr, Fe and Co too low in energy beside many of their compounds, so one that has been made can seem unstable, most of all where that element is among its competing phases.", "r²SCAN can give a metal moments that are too large, or that the real one lacks, and can choose the wrong order."], "values": {"plasma_frequency_eV": 3.14, "rms_fermi_velocity_1e5_m_per_s": 4.18, "resistivity_times_mean_free_path_1e-16_ohm_m2": 22.7}, "structure": {"cell": {"a": 5.908}, "sites": [["Ti", "8c", 0.25, 0.25, 0.25], ["Mn", "4a", 0, 0, 0], ["Co", "4b", 0.5, 0.5, 0.5]], "relaxed_in": "r²SCAN", "starting_structure": "a calculated one from the Open Quantum Materials Database"}, "ground_state": {"method": "r²SCAN", "program": "dft", "energy_above_hull_meV_per_atom": 19, "magnetic_order": "antiferromagnetic"}, "notes_on_the_results": {"notes": ["On their own k-mesh, these sums have 0.28 states per eV and atom at the Fermi level.", "The remaining notes are on the crystal's structure and ground state.", "The crystal lies 19 meV per atom above another structure of this formula, one from OQMD in space group P4/mmm."]}, "run_times": {"this_property": ["r²SCAN single point with band energies, 8 runs (8 atoms, 2,048 k-points, spin-polarised): from 20 s (bands at 84 k-points) to 31 s (bands at 612 k-points) on 16 vCPUs (AMD EPYC), summing to 3.6 min.", "BoltzTraP2, band interpolation and Boltzmann transport, 4 runs (8 atoms, 14 bands): from 7 s (84 irreducible k-points) to 14 s (1,224 irreducible k-points) on 4 vCPUs (Intel Xeon), summing to 35 s.", "Together these used 60 vCPU-minutes."]}}